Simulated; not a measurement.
{"series": "exchange with a surface group, as the face changes (reaction: Si₃H₈(g) + H* → Si₂H₅* + SiH₄(g); crystal: Ge; cover of the other sites: H; at a surface Ge atom)", "what_changes": "the face", "about": "These values are gathered from the members' own records, and the series may have further members that aren't given here. A pair of members is compared in the methods that have both. The methods disagree on it if two put it in opposite orders, each by more than any stated margin, and it's otherwise too close to tell if one is within that margin. Signs are counted likewise. A percentage is null where the mean size is within the margin. Agreement between methods doesn't show that they're right.", "quantities": [{"quantity": "the barrier from the lowest earlier minimum on the surface to the saddle, in eV", "methods_and_checks": ["Plane-wave PAW DFT on slabs in the DFT code, with no zero-point terms. A learned potential proposed the structures, r²SCAN+rVV10 converged them, and any other method is a single point on those. This sort of step hasn't been checked against measurements. Where 17 of our saddles' energies from the gas were set against experiments, mostly for small molecules on silicon and metals, r²SCAN+rVV10 was off by 0.38 eV on average (70% of their mean size), and too low in 16. On the same structures the error was 0.30 eV (55%) in rev-vdW-DF2, 0.28 eV (51%) in RPBE. RPBE has no dispersion term, so can put a state that dispersion binds, as it does a large adsorbed molecule, far too high. The methods' agreement is therefore also counted without it. A value “on a cluster” is a hybrid's on the slab, corrected to the named method on a cluster that is cut from it, and so isn't independent of that hybrid's."], "members": [{"member": "(001)-2×1", "r²SCAN+rVV10": 1.85, "CCSD(T) on a cluster": 2.03, "HSE06-D3(BJ)": 1.85, "rev-vdW-DF2": 1.68, "RPBE": 1.52, "ωB97M-V": 1.94}, {"member": "(110)", "r²SCAN+rVV10": 1.76, "CCSD(T) on a cluster": 1.83, "HSE06-D3(BJ)": 1.68, "rev-vdW-DF2": 1.61, "RPBE": 1.76, "ωB97M-V": 1.7}, {"member": "(111)", "r²SCAN+rVV10": 1.68, "CCSD(T) on a cluster": 1.78, "HSE06-D3(BJ)": 1.65, "rev-vdW-DF2": 1.57, "RPBE": 1.74, "ωB97M-V": 1.67}], "agreement": {"margin": 0.03, "all methods but CCSD(T) on a cluster and RPBE": {"on_each_member's_sign": {"agree": 3, "disagree": 0}, "on_each_pair's_order": {"agree": 2, "disagree": 0, "too_close_to_tell": 1}}, "all methods": {"on_each_member's_sign": {"agree": 3, "disagree": 0}, "on_each_pair's_order": {"agree": 0, "disagree": 2, "too_close_to_tell": 1}}, "HSE06-D3(BJ) against r²SCAN+rVV10": {"on_each_member's_sign": {"agree": 3, "disagree": 0}, "on_each_pair's_order": {"agree": 2, "disagree": 0, "too_close_to_tell": 1}, "mean_difference": -0.0367, "mean_absolute_difference_as_percent_of_the_mean_size": 2.1, "mean_absolute_difference_in_changes_between_members_as_percent_of_their_mean_size": 47.1}, "rev-vdW-DF2 against r²SCAN+rVV10": {"on_each_member's_sign": {"agree": 3, "disagree": 0}, "on_each_pair's_order": {"agree": 3, "disagree": 0}, "mean_difference": -0.143, "mean_absolute_difference_as_percent_of_the_mean_size": 8.1, "mean_absolute_difference_in_changes_between_members_as_percent_of_their_mean_size": 35.3}, "ωB97M-V against r²SCAN+rVV10": {"on_each_member's_sign": {"agree": 3, "disagree": 0}, "on_each_pair's_order": {"agree": 2, "disagree": 0, "too_close_to_tell": 1}, "mean_difference": 0.00667, "mean_absolute_difference_as_percent_of_the_mean_size": 3.0, "mean_absolute_difference_in_changes_between_members_as_percent_of_their_mean_size": 88.2}, "CCSD(T) on a cluster against r²SCAN+rVV10": {"on_each_member's_sign": {"agree": 3, "disagree": 0}, "on_each_pair's_order": {"agree": 3, "disagree": 0}, "mean_difference": 0.117, "mean_absolute_difference_as_percent_of_the_mean_size": 6.6, "mean_absolute_difference_in_changes_between_members_as_percent_of_their_mean_size": 64.7}, "RPBE against r²SCAN+rVV10": {"on_each_member's_sign": {"agree": 3, "disagree": 0}, "on_each_pair's_order": {"agree": 0, "disagree": 2, "too_close_to_tell": 1}, "mean_difference": -0.09, "mean_absolute_difference_as_percent_of_the_mean_size": 7.4, "mean_absolute_difference_in_changes_between_members_as_percent_of_their_mean_size": 229.4}}}, {"quantity": "the largest rise on the whole way from the reactants to the products, any desorption included, in eV", "methods_and_checks": ["Plane-wave PAW DFT on slabs in the DFT code, with no zero-point terms. A learned potential proposed the structures, r²SCAN+rVV10 converged them, and any other method is a single point on those. This sort of step hasn't been checked against measurements. Where 17 of our saddles' energies from the gas were set against experiments, mostly for small molecules on silicon and metals, r²SCAN+rVV10 was off by 0.38 eV on average (70% of their mean size), and too low in 16. On the same structures the error was 0.30 eV (55%) in rev-vdW-DF2, 0.28 eV (51%) in RPBE. RPBE has no dispersion term, so can put a state that dispersion binds, as it does a large adsorbed molecule, far too high. The methods' agreement is therefore also counted without it. A value “on a cluster” is a hybrid's on the slab, corrected to the named method on a cluster that is cut from it, and so isn't independent of that hybrid's."], "members": [{"member": "(001)-2×1", "r²SCAN+rVV10": 1.85, "CCSD(T) on a cluster": 2.03, "HSE06-D3(BJ)": 1.85, "rev-vdW-DF2": 1.68, "RPBE": 1.94, "ωB97M-V": 1.94}, {"member": "(110)", "r²SCAN+rVV10": 1.76, "CCSD(T) on a cluster": 1.83, "HSE06-D3(BJ)": 1.68, "rev-vdW-DF2": 1.61, "RPBE": 1.99, "ωB97M-V": 1.7}, {"member": "(111)", "r²SCAN+rVV10": 1.68, "CCSD(T) on a cluster": 1.78, "HSE06-D3(BJ)": 1.65, "rev-vdW-DF2": 1.57, "RPBE": 2.03, "ωB97M-V": 1.67}], "agreement": {"margin": 0.03, "all methods but CCSD(T) on a cluster and RPBE": {"on_each_member's_sign": {"agree": 3, "disagree": 0}, "on_each_pair's_order": {"agree": 2, "disagree": 0, "too_close_to_tell": 1}}, "all methods": {"on_each_member's_sign": {"agree": 3, "disagree": 0}, "on_each_pair's_order": {"agree": 0, "disagree": 3}}, "HSE06-D3(BJ) against r²SCAN+rVV10": {"on_each_member's_sign": {"agree": 3, "disagree": 0}, "on_each_pair's_order": {"agree": 2, "disagree": 0, "too_close_to_tell": 1}, "mean_difference": -0.0367, "mean_absolute_difference_as_percent_of_the_mean_size": 2.1, "mean_absolute_difference_in_changes_between_members_as_percent_of_their_mean_size": 47.1}, "rev-vdW-DF2 against r²SCAN+rVV10": {"on_each_member's_sign": {"agree": 3, "disagree": 0}, "on_each_pair's_order": {"agree": 3, "disagree": 0}, "mean_difference": -0.143, "mean_absolute_difference_as_percent_of_the_mean_size": 8.1, "mean_absolute_difference_in_changes_between_members_as_percent_of_their_mean_size": 35.3}, "ωB97M-V against r²SCAN+rVV10": {"on_each_member's_sign": {"agree": 3, "disagree": 0}, "on_each_pair's_order": {"agree": 2, "disagree": 0, "too_close_to_tell": 1}, "mean_difference": 0.00667, "mean_absolute_difference_as_percent_of_the_mean_size": 3.0, "mean_absolute_difference_in_changes_between_members_as_percent_of_their_mean_size": 88.2}, "CCSD(T) on a cluster against r²SCAN+rVV10": {"on_each_member's_sign": {"agree": 3, "disagree": 0}, "on_each_pair's_order": {"agree": 3, "disagree": 0}, "mean_difference": 0.117, "mean_absolute_difference_as_percent_of_the_mean_size": 6.6, "mean_absolute_difference_in_changes_between_members_as_percent_of_their_mean_size": 64.7}, "RPBE against r²SCAN+rVV10": {"on_each_member's_sign": {"agree": 3, "disagree": 0}, "on_each_pair's_order": {"agree": 0, "disagree": 3}, "mean_difference": 0.223, "mean_absolute_difference_as_percent_of_the_mean_size": 12.7, "mean_absolute_difference_in_changes_between_members_as_percent_of_their_mean_size": 152.9}}}, {"quantity": "the saddle's energy from the gas, in eV", "methods_and_checks": ["Plane-wave PAW DFT on slabs in the DFT code, with no zero-point terms. A learned potential proposed the structures, r²SCAN+rVV10 converged them, and any other method is a single point on those. This sort of step hasn't been checked against measurements. Where 17 of our saddles' energies from the gas were set against experiments, mostly for small molecules on silicon and metals, r²SCAN+rVV10 was off by 0.38 eV on average (70% of their mean size), and too low in 16. On the same structures the error was 0.30 eV (55%) in rev-vdW-DF2, 0.28 eV (51%) in RPBE. RPBE has no dispersion term, so can put a state that dispersion binds, as it does a large adsorbed molecule, far too high. The methods' agreement is therefore also counted without it. A value “on a cluster” is a hybrid's on the slab, corrected to the named method on a cluster that is cut from it, and so isn't independent of that hybrid's."], "members": [{"member": "(001)-2×1", "r²SCAN+rVV10": 1.4, "CCSD(T) on a cluster": 1.42, "HSE06-D3(BJ)": 1.16, "rev-vdW-DF2": 1.25, "RPBE": 1.94, "ωB97M-V": 1.32}, {"member": "(110)", "r²SCAN+rVV10": 1.43, "CCSD(T) on a cluster": 1.39, "HSE06-D3(BJ)": 1.17, "rev-vdW-DF2": 1.27, "RPBE": 1.99, "ωB97M-V": 1.27}, {"member": "(111)", "r²SCAN+rVV10": 1.4, "CCSD(T) on a cluster": 1.38, "HSE06-D3(BJ)": 1.15, "rev-vdW-DF2": 1.27, "RPBE": 2.03, "ωB97M-V": 1.27}], "agreement": {"margin": 0.03, "all methods but CCSD(T) on a cluster and RPBE": {"on_each_member's_sign": {"agree": 3, "disagree": 0}, "on_each_pair's_order": {"agree": 0, "disagree": 0, "too_close_to_tell": 3}}, "all methods": {"on_each_member's_sign": {"agree": 3, "disagree": 0}, "on_each_pair's_order": {"agree": 0, "disagree": 2, "too_close_to_tell": 1}}, "HSE06-D3(BJ) against r²SCAN+rVV10": {"on_each_member's_sign": {"agree": 3, "disagree": 0}, "on_each_pair's_order": {"agree": 0, "disagree": 0, "too_close_to_tell": 3}, "mean_difference": -0.25, "mean_absolute_difference_as_percent_of_the_mean_size": 17.7, "mean_absolute_difference_in_changes_between_members_as_percent_of_their_mean_size": null}, "rev-vdW-DF2 against r²SCAN+rVV10": {"on_each_member's_sign": {"agree": 3, "disagree": 0}, "on_each_pair's_order": {"agree": 0, "disagree": 0, "too_close_to_tell": 3}, "mean_difference": -0.147, "mean_absolute_difference_as_percent_of_the_mean_size": 10.4, "mean_absolute_difference_in_changes_between_members_as_percent_of_their_mean_size": null}, "ωB97M-V against r²SCAN+rVV10": {"on_each_member's_sign": {"agree": 3, "disagree": 0}, "on_each_pair's_order": {"agree": 0, "disagree": 0, "too_close_to_tell": 3}, "mean_difference": -0.123, "mean_absolute_difference_as_percent_of_the_mean_size": 8.7, "mean_absolute_difference_in_changes_between_members_as_percent_of_their_mean_size": null}, "CCSD(T) on a cluster against r²SCAN+rVV10": {"on_each_member's_sign": {"agree": 3, "disagree": 0}, "on_each_pair's_order": {"agree": 0, "disagree": 0, "too_close_to_tell": 3}, "mean_difference": -0.0133, "mean_absolute_difference_as_percent_of_the_mean_size": 1.9, "mean_absolute_difference_in_changes_between_members_as_percent_of_their_mean_size": null}, "RPBE against r²SCAN+rVV10": {"on_each_member's_sign": {"agree": 3, "disagree": 0}, "on_each_pair's_order": {"agree": 0, "disagree": 0, "too_close_to_tell": 3}, "mean_difference": 0.577, "mean_absolute_difference_as_percent_of_the_mean_size": 40.9, "mean_absolute_difference_in_changes_between_members_as_percent_of_their_mean_size": null}}}, {"quantity": "the adsorption energy, in eV", "methods_and_checks": ["Plane-wave PAW DFT on slabs in the DFT code, with no zero-point terms. A learned potential proposed the structures, r²SCAN+rVV10 converged them, and any other method is a single point on those. This sort of step hasn't been checked against measurements. Where 17 of our saddles' energies from the gas were set against experiments, mostly for small molecules on silicon and metals, r²SCAN+rVV10 was off by 0.38 eV on average (70% of their mean size), and too low in 16. On the same structures the error was 0.30 eV (55%) in rev-vdW-DF2, 0.28 eV (51%) in RPBE. RPBE has no dispersion term, so can put a state that dispersion binds, as it does a large adsorbed molecule, far too high. The methods' agreement is therefore also counted without it. A value “on a cluster” is a hybrid's on the slab, corrected to the named method on a cluster that is cut from it, and so isn't independent of that hybrid's."], "members": [{"member": "(001)-2×1", "r²SCAN+rVV10": -0.45, "CCSD(T) on a cluster": -0.61, "HSE06-D3(BJ)": -0.69, "rev-vdW-DF2": -0.42, "RPBE": 0.43, "ωB97M-V": -0.62}, {"member": "(110)", "r²SCAN+rVV10": -0.33, "CCSD(T) on a cluster": -0.44, "HSE06-D3(BJ)": -0.51, "rev-vdW-DF2": -0.34, "RPBE": 0.23, "ωB97M-V": -0.43}, {"member": "(111)", "r²SCAN+rVV10": -0.29, "CCSD(T) on a cluster": -0.4, "HSE06-D3(BJ)": -0.5, "rev-vdW-DF2": -0.3, "RPBE": 0.28, "ωB97M-V": -0.4}], "agreement": {"margin": 0.03, "all methods but CCSD(T) on a cluster and RPBE": {"on_each_member's_sign": {"agree": 3, "disagree": 0}, "on_each_pair's_order": {"agree": 2, "disagree": 0, "too_close_to_tell": 1}}, "all methods": {"on_each_member's_sign": {"agree": 0, "disagree": 3}, "on_each_pair's_order": {"agree": 0, "disagree": 2, "too_close_to_tell": 1}}, "HSE06-D3(BJ) against r²SCAN+rVV10": {"on_each_member's_sign": {"agree": 3, "disagree": 0}, "on_each_pair's_order": {"agree": 2, "disagree": 0, "too_close_to_tell": 1}, "mean_difference": -0.21, "mean_absolute_difference_as_percent_of_the_mean_size": 58.9, "mean_absolute_difference_in_changes_between_members_as_percent_of_their_mean_size": 37.5}, "rev-vdW-DF2 against r²SCAN+rVV10": {"on_each_member's_sign": {"agree": 3, "disagree": 0}, "on_each_pair's_order": {"agree": 3, "disagree": 0}, "mean_difference": 0.00333, "mean_absolute_difference_as_percent_of_the_mean_size": 4.7, "mean_absolute_difference_in_changes_between_members_as_percent_of_their_mean_size": 25.0}, "ωB97M-V against r²SCAN+rVV10": {"on_each_member's_sign": {"agree": 3, "disagree": 0}, "on_each_pair's_order": {"agree": 2, "disagree": 0, "too_close_to_tell": 1}, "mean_difference": -0.127, "mean_absolute_difference_as_percent_of_the_mean_size": 35.5, "mean_absolute_difference_in_changes_between_members_as_percent_of_their_mean_size": 43.7}, "CCSD(T) on a cluster against r²SCAN+rVV10": {"on_each_member's_sign": {"agree": 3, "disagree": 0}, "on_each_pair's_order": {"agree": 3, "disagree": 0}, "mean_difference": -0.127, "mean_absolute_difference_as_percent_of_the_mean_size": 35.5, "mean_absolute_difference_in_changes_between_members_as_percent_of_their_mean_size": 31.2}, "RPBE against r²SCAN+rVV10": {"on_each_member's_sign": {"agree": 0, "disagree": 3}, "on_each_pair's_order": {"agree": 1, "disagree": 2}, "mean_difference": 0.67, "mean_absolute_difference_as_percent_of_the_mean_size": 187.9, "mean_absolute_difference_in_changes_between_members_as_percent_of_their_mean_size": 200.0}}}, {"quantity": "the reaction energy, in eV", "methods_and_checks": ["Plane-wave PAW DFT on slabs in the DFT code, with no zero-point terms. A learned potential proposed the structures, r²SCAN+rVV10 converged them, and any other method is a single point on those. This sort of step hasn't been checked against measurements. Where 17 of our saddles' energies from the gas were set against experiments, mostly for small molecules on silicon and metals, r²SCAN+rVV10 was off by 0.38 eV on average (70% of their mean size), and too low in 16. On the same structures the error was 0.30 eV (55%) in rev-vdW-DF2, 0.28 eV (51%) in RPBE. RPBE has no dispersion term, so can put a state that dispersion binds, as it does a large adsorbed molecule, far too high. The methods' agreement is therefore also counted without it. A value “on a cluster” is a hybrid's on the slab, corrected to the named method on a cluster that is cut from it, and so isn't independent of that hybrid's."], "members": [{"member": "(001)-2×1", "r²SCAN+rVV10": -0.52, "CCSD(T) on a cluster": -0.64, "HSE06-D3(BJ)": -0.68, "rev-vdW-DF2": -0.54, "RPBE": -0.06, "ωB97M-V": -0.62}, {"member": "(110)", "r²SCAN+rVV10": -0.44, "CCSD(T) on a cluster": -0.55, "HSE06-D3(BJ)": -0.58, "rev-vdW-DF2": -0.46, "RPBE": -0.03, "ωB97M-V": -0.54}, {"member": "(111)", "r²SCAN+rVV10": -0.49, "CCSD(T) on a cluster": -0.6, "HSE06-D3(BJ)": -0.65, "rev-vdW-DF2": -0.52, "RPBE": -0.12, "ωB97M-V": -0.58}], "agreement": {"margin": 0.03, "all methods but CCSD(T) on a cluster and RPBE": {"on_each_member's_sign": {"agree": 3, "disagree": 0}, "on_each_pair's_order": {"agree": 2, "disagree": 0, "too_close_to_tell": 1}}, "all methods": {"on_each_member's_sign": {"agree": 2, "disagree": 0, "too_close_to_tell": 1}, "on_each_pair's_order": {"agree": 1, "disagree": 1, "too_close_to_tell": 1}}, "HSE06-D3(BJ) against r²SCAN+rVV10": {"on_each_member's_sign": {"agree": 3, "disagree": 0}, "on_each_pair's_order": {"agree": 2, "disagree": 0, "too_close_to_tell": 1}, "mean_difference": -0.153, "mean_absolute_difference_as_percent_of_the_mean_size": 31.7, "mean_absolute_difference_in_changes_between_members_as_percent_of_their_mean_size": 25.0}, "rev-vdW-DF2 against r²SCAN+rVV10": {"on_each_member's_sign": {"agree": 3, "disagree": 0}, "on_each_pair's_order": {"agree": 2, "disagree": 0, "too_close_to_tell": 1}, "mean_difference": -0.0233, "mean_absolute_difference_as_percent_of_the_mean_size": 4.8, "mean_absolute_difference_in_changes_between_members_as_percent_of_their_mean_size": 12.5}, "ωB97M-V against r²SCAN+rVV10": {"on_each_member's_sign": {"agree": 3, "disagree": 0}, "on_each_pair's_order": {"agree": 2, "disagree": 0, "too_close_to_tell": 1}, "mean_difference": -0.0967, "mean_absolute_difference_as_percent_of_the_mean_size": 20.0, "mean_absolute_difference_in_changes_between_members_as_percent_of_their_mean_size": 12.5}, "CCSD(T) on a cluster against r²SCAN+rVV10": {"on_each_member's_sign": {"agree": 3, "disagree": 0}, "on_each_pair's_order": {"agree": 2, "disagree": 0, "too_close_to_tell": 1}, "mean_difference": -0.113, "mean_absolute_difference_as_percent_of_the_mean_size": 23.4, "mean_absolute_difference_in_changes_between_members_as_percent_of_their_mean_size": 12.5}, "RPBE against r²SCAN+rVV10": {"on_each_member's_sign": {"agree": 2, "disagree": 0, "too_close_to_tell": 1}, "on_each_pair's_order": {"agree": 1, "disagree": 0, "too_close_to_tell": 2}, "mean_difference": 0.413, "mean_absolute_difference_as_percent_of_the_mean_size": 85.5, "mean_absolute_difference_in_changes_between_members_as_percent_of_their_mean_size": 112.5}}}]}